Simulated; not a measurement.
{"film": "amorphous GeO₂", "guest": "Sc", "method": "Plane-wave PAW DFT in our DFT code, at Γ, in fixed periodic cells with one added atom of the guest. Many starts were proposed by a learned potential, and r²SCAN found every structure here, with a cutoff of 330 eV, coarse grids and a held total spin. Energies are single points at those structures, with a free spin and the program's search for lower electronic states, in r²SCAN, r²SCAN+rVV10 and PBEsol at 570 eV, and in HSE06 and DD-PBE0 at 510 eV. (The cutoffs are smooth, and the program's warnings quote their upper ends, 10% higher.) Another method may prefer another site, spin or path than r²SCAN's. DD-PBE0 is PBE0 with 1/ε∞ of exact exchange, here 0.4. A full shell with a wide gap was tested for a magnetic state only in r²SCAN. There is no spin–orbit coupling, and no thermal or zero-point term. A cell's highest filled and lowest empty Kohn–Sham levels are given where they lie at the guest, shifted for its images, which can put them outside the gap.", "cells": "The film is modelled by 6 periodic cells, with no surface, which were chosen from 11 for a low energy and a wide gap. First the learned potential PET-MAD-S 1.6 quenched them from the melt at a median rate of about 60 K/ps, with springs to keep hot anions from pairing. r²SCAN, in an earlier build of our DFT code, then aged each by keeping whichever of over 100 local disturbances lowered it, and r²SCAN+rVV10 relaxed it to zero stress. This record uses 2 of them.", "check_against_measurements": "We found no measured energy of solution or charge level to check these against. Ten ions' bonds in silica, two silicate glasses and As₂Se₃ were a mean of 3.7% from those in X-ray absorption, and mostly too long, which missed our mark of 3%. The measured ions have compensating charges nearby, which these lack, and six are in a glass of another composition.", "known_errors": "Cells scatter by a median 0.14 eV, and in 10 trials another seed's first search moved the stablest energy by a mean of 0.15 eV (each about 6% of a typical one), and at worst by 0.65 eV. In cells four times as large, 9 energies at charge +1 moved by a mean of 0.02 eV (about 1%), 16 at +2 by 0.10 eV (2%), and 10 at higher charges by 0.25 eV (5%), and at worst by 0.53 eV. About a tenth of charged sites have a potential that is centred away from the guest, and can be further off. VASP's r²SCAN, at the same structures, differed from 21 energies of solution by a mean of 0.04 eV (1.5%). A search twice as hard found a site over 0.1 eV lower for 16 of 81 charges, and ended that much higher for 3. Real films have rarer and deeper sites, and other defects, than a few small cells do, and their density may differ.", "film_alone": {"atoms_in_a_cell": {"Ge": 36, "O": 72}, "density_g_per_cm3": 3.45, "r²SCAN_permittivity_at_Γ_as_a_median_of_three_cells": {"static": 5.12, "optical": 2.5}, "gap_at_Γ_eV": {"r²SCAN": 4.08, "r²SCAN+rVV10": 4.04, "PBEsol": 3.39, "HSE06": 5.33, "DD-PBE0": 7.73}}, "definitions": "An energy of solution is that of moving one atom from its own crystal (hcp Sc, relaxed in each semilocal method on a dense mesh), or from the vacuum, to the lowest site found in a cell. Any electrons go to or from the middle of that method's gap. A real contact sets another Fermi level, and each eV higher adds the charge × 1 eV, so a negative energy needn't mean that the metal dissolves. A charge is the whole cell's, and needn't be the guest's oxidation state. Its images are corrected by Kumagai and Oba's scheme. Charges from 0 to +3 were tried. A learned potential relaxed over 100 starts in a cell, in its voids and its bonds, and at each charge r²SCAN relaxed the lowest few and some others. The guest replaces no atom, so a slow reaction with the film could end lower. A charge has values only if r²SCAN leaves no loose electron, hole or spin in the film in at least half of the cells, though the film's own bonds may take up or give a pair of electrons. A level under 0 or over the gap lies in a band. Two of the film's atoms count as bonded up to 0.33 Å over their covalent radii's sum, unless both are Si, Ge, B or P and they share two or more N, O or C neighbours. A bond is listed as broken or made only if their distance also changes by over 0.5 Å, and a metal's contacts with metals, Si or Ge aren't listed.", "stablest_charge_at_mid-gap": {"r²SCAN": "+1", "r²SCAN+rVV10": "+1", "PBEsol": "+1", "HSE06": "+1", "DD-PBE0": "+1"}, "its_mean_energy_of_solution_eV": {"from_its_crystal": {"r²SCAN": -5.96, "r²SCAN+rVV10": -6.06, "PBEsol": -5.74}, "from_the_free_atom": {"r²SCAN": -9.97, "r²SCAN+rVV10": -10.26, "PBEsol": -10.27, "HSE06": -9.64, "DD-PBE0": -9.63}}, "references'_moments_μB": {"the_free_atom": 1.0, "an_atom_of_its_crystal": {"r²SCAN": 0.7, "r²SCAN+rVV10": 0.7, "PBEsol": 0.0}}, "mean_charge_levels_over_the_valence_edge_eV": {"r²SCAN": {"+3/+1": 1.36}, "r²SCAN+rVV10": {"+3/+1": 1.37}, "PBEsol": {"+3/+1": 1.13}, "HSE06": {"+3/+1": 2.25}, "DD-PBE0": {"+3/+1": 3.69}}, "methods_agree_on": {"the_stablest_charge": true, "the_sign_from_its_crystal": true, "the_sign_from_the_free_atom": true}, "by_charge": {"+1": {"mean_from_its_crystal_eV": {"r²SCAN": -5.96, "r²SCAN+rVV10": -6.06, "PBEsol": -5.74}, "mean_from_the_free_atom_eV": {"r²SCAN": -9.97, "r²SCAN+rVV10": -10.26, "PBEsol": -10.27, "HSE06": -9.64, "DD-PBE0": -9.63}, "r²SCAN_lowest_sites": {"cell 1": {"from_its_crystal_eV": -5.84, "charge_correction_in_that_eV": 0.35, "film's_bonds_changed": {"broken": {"Ge–O": 1}}, "neighbours_Å": "O 1.88, O 2.08, O 2.13, O 2.16, O 2.25, O 2.93", "guest's_Bader_charge_e": 2.14, "cell's_moment_μB": 0, "highest_filled_level": {"over_the_film's_valence_edge_eV": -0.08, "share_on_the_guest": 0.01}, "atoms_within_3.6_Å_of_the_guest_xyz": "O 0.29 1.61 -0.93; O -1.90 0.41 0.75; O -0.86 -1.91 0.38; O 1.95 -0.68 0.63; O -0.02 -0.34 2.22; Ge -1.76 -1.13 1.97; O 0.92 -1.04 -2.57; Ge 1.48 -1.23 2.33; Ge 0.12 2.20 -2.54; Ge 3.57 -0.04 0.27"}, "cell 2": {"from_its_crystal_eV": -6.08, "charge_correction_in_that_eV": 0.36, "film's_bonds_changed": {"broken": {"Ge–O": 1}}, "neighbours_Å": "O 1.89, O 2.09, O 2.19, O 2.19, O 2.29, O 2.50, O 2.59", "guest's_Bader_charge_e": 2.13, "cell's_moment_μB": 0, "highest_filled_level": {"over_the_film's_valence_edge_eV": -0.28, "share_on_the_guest": 0.01}, "atoms_within_3.6_Å_of_the_guest_xyz": "O 0.26 -1.87 0.00; O 1.83 1.02 0.04; O -0.50 2.12 0.20; O 0.34 0.88 -1.98; O -1.70 -0.42 1.47; O 0.72 -0.19 2.39; O -2.39 -0.41 -0.93; Ge 0.98 2.50 -0.99; Ge -0.79 -1.03 2.85; Ge -2.86 -1.38 0.47; Ge -0.59 -3.15 0.83; Ge -1.89 2.71 1.11; Ge 3.47 0.39 -0.06"}}}, "+2": {"mean_from_its_crystal_eV": {"r²SCAN": -4.57, "r²SCAN+rVV10": -4.72, "PBEsol": -4.4}, "mean_from_the_free_atom_eV": {"r²SCAN": -8.58, "r²SCAN+rVV10": -8.92, "PBEsol": -8.94, "HSE06": -8.42, "DD-PBE0": -8.68}, "r²SCAN_lowest_sites": {"cell 1": {"from_its_crystal_eV": -4.58, "charge_correction_in_that_eV": 1.16, "film's_bonds_changed": {"broken": {"Ge–O": 1}}, "neighbours_Å": "O 1.85, O 2.11, O 2.14, O 2.19, O 2.33, O 2.53", "guest's_Bader_charge_e": 2.13, "cell's_moment_μB": 1.0, "guest's_Hirshfeld_moment_μB": 0.01, "highest_filled_level": {"over_the_film's_valence_edge_eV": 0.28, "share_on_the_guest": 0.01}, "lowest_empty_level": {"over_the_film's_valence_edge_eV": 1.81, "share_on_the_guest": 0.02}, "atoms_within_3.6_Å_of_the_guest_xyz": "O 0.48 1.67 0.62; O 1.97 -0.75 -0.15; O 0.01 0.40 -2.10; O -1.74 -0.87 0.99; O 0.58 -1.35 1.82; O -0.27 -2.07 -1.43; Ge 2.00 -2.11 1.05; Ge -1.03 -1.86 2.31; Ge -0.31 -1.14 -2.95; O -3.38 0.73 -0.37; Ge 1.66 2.93 0.90; Ge -3.36 -0.10 1.15; Ge 1.30 1.45 -2.99; Ge 3.28 -0.55 -1.37"}, "cell 2": {"from_its_crystal_eV": -4.57, "charge_correction_in_that_eV": 1.23, "film's_bonds_changed": "none", "neighbours_Å": "O 1.97, O 2.08, O 2.11, O 2.15, O 2.19, O 2.25", "guest's_Bader_charge_e": 2.15, "cell's_moment_μB": 1.0, "guest's_Hirshfeld_moment_μB": 0.03, "highest_filled_level": {"over_the_film's_valence_edge_eV": 0.3, "share_on_the_guest": 0.03}, "lowest_empty_level": {"over_the_film's_valence_edge_eV": 1.74, "share_on_the_guest": 0.06}, "atoms_within_3.6_Å_of_the_guest_xyz": "O 1.01 1.13 -1.26; O -0.85 -0.59 -1.81; O 0.70 -1.26 1.54; O -1.74 1.26 0.12; O 1.36 -1.36 -1.06; O 1.04 1.29 1.52; Ge 0.89 -0.57 -2.64; Ge 1.57 -0.06 2.59; Ge 0.67 2.80 -1.68; Ge -2.41 1.89 1.69; Ge -2.39 2.15 -1.38; O -1.66 0.96 2.98"}}}, "+3": {"mean_from_its_crystal_eV": {"r²SCAN": -4.6, "r²SCAN+rVV10": -4.77, "PBEsol": -4.6}, "mean_from_the_free_atom_eV": {"r²SCAN": -8.61, "r²SCAN+rVV10": -8.96, "PBEsol": -9.14, "HSE06": -8.8, "DD-PBE0": -9.29}, "r²SCAN_lowest_sites": {"cell 1": {"from_its_crystal_eV": -4.55, "charge_correction_in_that_eV": 2.51, "film's_bonds_changed": {"made": {"Ge–O": 2}}, "neighbours_Å": "O 2.04, O 2.10, O 2.18, O 2.18, O 2.21, O 2.23", "guest's_Bader_charge_e": 2.17, "cell's_moment_μB": 0, "atoms_within_3.6_Å_of_the_guest_xyz": "O 1.94 -0.62 0.01; O -1.77 -0.54 1.00; O 0.85 2.00 -0.16; O -0.26 0.75 -2.03; O 0.45 -1.22 1.79; O -0.17 -1.66 -1.47; Ge 1.15 1.86 -1.96; Ge -1.19 -1.60 2.35; Ge 1.95 -2.08 1.28; Ge -0.38 -0.74 -3.03; Ge 3.20 -0.30 -1.22; O -3.26 1.10 -0.44; Ge -3.38 0.27 1.08; O 2.55 0.91 -2.31; Ge 0.36 -3.37 -1.13"}, "cell 2": {"from_its_crystal_eV": -4.65, "charge_correction_in_that_eV": 2.23, "film's_bonds_changed": {"broken": {"Ge–O": 1}, "made": {"Ge–O": 2}}, "neighbours_Å": "O 1.85, O 2.09, O 2.14, O 2.27, O 2.38", "guest's_Bader_charge_e": 2.13, "cell's_moment_μB": 0, "atoms_within_3.6_Å_of_the_guest_xyz": "O 1.75 0.60 -0.05; O -1.20 1.49 -0.84; O -0.99 0.73 1.76; O -0.15 -0.30 -2.24; O 0.12 -1.55 1.81; Ge -1.20 1.13 -2.60; Ge -0.78 -0.54 3.03; Ge 2.84 1.01 -1.36; Ge -1.19 2.46 2.17"}}}}, "charges_with_no_value": {"0": "In r²SCAN an electron lies in the film, away from the guest, in most or all of the cells."}, "run_times": ["the guest's starting places, by geometry alone, 2 runs: 8 to 10 s each on 4 vCPUs (AMD EPYC 9755).", "relaxations with a learned potential, and not DFT, 16 runs (109 atoms): 3 to 19 s each on one shared H100.", "relaxations at each charge, in r²SCAN at the searches' cutoff, in our DFT code, 2 runs (109 atoms): 90 to 131 s each on one H100.", "single points in r²SCAN, then r²SCAN+rVV10, then PBEsol, with the search for lower states, in our DFT code, 8 runs (108 to 109 atoms): 54 to 574 s each on 8 vCPUs (AMD EPYC, AMD EPYC 9755).", "single points in HSE06, then DD-PBE0, with the search for lower states, in our DFT code, 2 runs (108 atoms): 15 s each on one H200.", "single points in HSE06, then DD-PBE0, with the search for lower states, in our DFT code, 6 runs (109 atoms): 18 to 46 s each on one H100.", "relaxations of the film with the guest taken out, in r²SCAN at the searches' cutoff, in our DFT code, 2 runs (108 atoms): 330 to 481 s each on 4 vCPUs (AMD EPYC 9755).", "the free atom in r²SCAN, in our DFT code (1 atoms): 70 s on 8 vCPUs (AMD EPYC).", "the free atom in r²SCAN+rVV10, in our DFT code (1 atoms): 98 s on 8 vCPUs (AMD EPYC).", "the free atom in PBEsol, in our DFT code (1 atoms): 54 s on 8 vCPUs (AMD EPYC).", "the free atom in HSE06, in our DFT code (1 atoms): 101 s on 8 vCPUs (AMD EPYC).", "the free atom in DD-PBE0, in our DFT code (1 atoms): 208 s on 8 vCPUs (AMD EPYC 9755).", "the guest's own crystal, relaxed in r²SCAN, in our DFT code (2 atoms): 36 s on 8 vCPUs (AMD EPYC).", "the guest's own crystal, relaxed in r²SCAN+rVV10, in our DFT code (2 atoms): 35 s on 8 vCPUs (AMD EPYC).", "the guest's own crystal, relaxed in PBEsol, in our DFT code (2 atoms): 18 s on 8 vCPUs (AMD EPYC)."]}